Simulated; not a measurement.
{"formula": "La4Ru2Zn3", "space_group": "C2/m", "property": "plasma frequency and Fermi velocity", "method": {"name": "r²SCAN", "program": "The DFT code and BoltzTraP2 26.3.1", "known_error": "In our tests on 28 metals, its plasma frequencies missed the measured ones by 13% in the median and were mostly too high, most of all in the magnets Fe and FeSn, at 1.7 and 2.6 times the measured."}, "notes": ["BoltzTraP2 interpolated the bands from 2017 irreducible k-points. The sums over the Fermi surface are at 300 K, without spin–orbit coupling. The plasma frequency is Drude's, unscreened. All electrons are taken to have one mean free path λ, which isn't calculated. Correlations that make electrons heavier are left out."], "structure": {"cell": {"a": 16.309, "b": 4.064, "c": 7.477, "beta": 115.84}, "sites": [["La", "4i", 0.2209, 0, 0.1825], ["La", "4i", 0.431, 0, 0.6212], ["Ru", "4i", 0.4156, 0, 0.0565], ["Zn", "2a", 0, 0, 0], ["Zn", "4i", 0.1005, 0, 0.7365]], "relaxed_in": "r²SCAN", "starting_structure": "a calculated one from the Alexandria database"}, "values": {"plasma_frequency_eV": 2.72, "rms_fermi_velocity_1e5_m_per_s": 3.11, "resistivity_times_mean_free_path_1e-16_ohm_m2": 22.7, "lowest_plasma_frequency_eV": 2.07, "highest_plasma_frequency_eV": 3.48, "resistivity_times_mean_free_path_along_best_axis_1e-16_ohm_m2": 15.1, "resistivity_times_mean_free_path_along_worst_axis_1e-16_ohm_m2": 35.7}, "ground_state": {"method": "r²SCAN", "program": "dft", "energy_above_hull_meV_per_atom": 80, "magnetic_order": "none"}, "notes_on_the_results": {"notes": ["The plasma frequency is 3.48 eV along b, 2.41 at 5° from c and 2.07 at 5° from the normal to the bc plane, with a root mean square of 2.72. On their own k-mesh, these sums have 0.73 states per eV and atom at the Fermi level.", "The resistivity times λ is 15.1 × 10⁻¹⁶ Ω m² along b, 26.4 at 10° from c and 35.7 at 10° from the normal to the bc plane, with a harmonic mean of 22.7."]}, "run_times": {"this_property": ["r²SCAN single point with band energies, 8 runs (9 atoms, 192 k-points): from 15 s (bands at 112 k-points) to 33 s (bands at 1,008 k-points) on 16 vCPUs (AMD EPYC), summing to 3.3 min.", "BoltzTraP2, band interpolation and Boltzmann transport, 4 runs (9 atoms, 7 bands): from 4 s (112 irreducible k-points) to 27 s (2,017 irreducible k-points) on 4 vCPUs (AMD EPYC), summing to 43 s.", "Together these used 55 vCPU-minutes."]}}